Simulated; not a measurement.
{"formula": "Mg6CoO8", "space_group": "Fm-3m", "property": "dielectric response", "method": {"name": "r²SCAN+U (U = 2.3 eV on Co) finite displacements for the vibrations and the Born charges, by forces and Berry phases, and HSE06 perturbation theory for the electronic permittivity, at 0 K, in its magnetic order and averaged over that order's domains", "program": "dft", "known_error": "In our tests of this method on magnetic insulators in which HSE06 gave a value, most of them with a U, the electronic permittivity was typically 5% from the measured one (12 crystals, whose mean errors reached 10%), and the static one typically 7% (15, many measured at room temperature, whose mean errors reached 21%)."}, "notes": ["Perturbation theory here doesn't take r²SCAN with spin, so the electronic permittivity is HSE06's, on the same structure.", "The indices and the reflectance, at normal incidence, hold well below the gap and above the vibrations, and the polarisability is by Clausius and Mossotti's relation.", "Tensors have x along a and y in the plane of a and b, and a Born tensor is that of the atom at its site's listed position, with a row for each direction of the field. An element's sites are numbered in the structure's order.", "The listed frequencies are harmonic, at Γ and transverse, with each degenerate set given once. Stability away from Γ wasn't calculated.", "The remaining notes are on the crystal's structure and ground state.", "In our tests on oxides, the gap in r²SCAN with a U missed measured ones by 0.5 eV on average, and was about as often too wide as too narrow.", "r²SCAN+U can choose the wrong magnetic order, or give one to a crystal that really has none."], "structure": {"cell": {"a": 8.338}, "sites": [["Mg", "24d", 0, 0.25, 0.25], ["Co", "4a", 0, 0, 0], ["O", "8c", 0.25, 0.25, 0.25], ["O", "24e", 0.2278, 0, 0]], "relaxed_in": "r²SCAN+U (U = 2.3 eV on Co)", "starting_structure": "a calculated one from the Alexandria database"}, "values": {"static_permittivity": 8.52, "electronic_permittivity": 3.5, "ionic_permittivity": 5.02, "refractive_index": 1.87, "principal_refractive_indices": [1.871, 1.871, 1.871], "birefringence": 0.0, "reflectance_below_the_gap": 0.092, "electronic_polarisability_Å3_per_formula_unit": 15.7, "static_permittivity_tensor": [[8.52, 0, 0], [0, 8.52, 0], [0, 0, 8.52]], "electronic_permittivity_tensor": [[3.5, 0, 0], [0, 3.5, 0], [0, 0, 3.5]], "born_charges_e": [{"site": "Mg", "mean": 1.96, "tensor": [[2.03, 0, 0], [0, 1.92, 0.95], [0, 0.95, 1.92]]}, {"site": "Co", "mean": 2.18}, {"site": "O1", "mean": -1.9}, {"site": "O2", "mean": -1.69, "tensor": [[-2.21, 0, 0], [0, -1.43, 0], [0, 0, -1.43]]}], "infrared_active_frequencies_cm-1": [274, 380, 434, 452, 561, 581], "permittivity_that_each_adds": [0.64, 0.63, 1.35, 2.01, 0.0, 0.38], "other_optical_frequencies_cm-1": [228, 298, 299, 382, 391, 424, 491, 568, 588, 590], "highest_polar_longitudinal_frequency_cm-1": 700}, "ground_state": {"method": "r²SCAN+U", "program": "dft", "energy_above_hull_meV_per_atom": 0, "magnetic_order": "antiferromagnetic"}, "notes_on_the_results": {"notes": ["Of the 5.02 that the ions add to the mean permittivity, 2.01 comes from the vibration at 452 cm⁻¹ (kinetic energy 72% O and 27% Mg), 1.35 from that at 434 cm⁻¹ (87% Mg and 13% O) and 0.64 from that at 274 cm⁻¹ (42% Co, 40% Mg and 18% O). The polar vibrations' mean frequency, weighted by what each adds and taken over inverse squares, is 402 cm⁻¹.", "The lowest optical vibration's kinetic energy is 95% Mg, and the highest one's 100% O.", "The structure's symmetry forbids piezoelectricity.", "For comparison, the crystal was relaxed again and calculated wholly in PBEsol, with a U of 3.32 eV on Co. Its volume there is 0.5% larger. Its gap on the k-mesh is then 1.71 eV. That gives a mean electronic permittivity of 3.93 and a static one of 9.18, with the lowest vibration at 222 cm⁻¹. That relaxation, and any run in PBEsol with phonons or Berry phases, count in this record's times, but not in its values."]}, "run_times": {"this_property": ["r²SCAN+U finite-difference Γ-point phonons with their ground state (30 atoms, 60 k-points, spin-polarised): 15 min on 16 vCPUs (AMD EPYC).", "r²SCAN+U single point with Berry-phase polarisation, 27 runs (30 atoms, 100 k-points, spin-polarised): 16 to 84 s each on 16 vCPUs (AMD EPYC), summing to 22 min.", "HSE06 single point (30 atoms, 18 k-points, spin-polarised): 5.6 min on 16 vCPUs (AMD EPYC).", "HSE06 DFPT permittivity and Born charges with their ground state (30 atoms, 18 k-points, further k-points of its own for the field's response, spin-polarised): 4.3 min on 32 vCPUs (AMD EPYC).", "PBEsol+U single point, 2 runs (30 atoms, 36 k-points, spin-polarised): 20 to 24 s each on 4 vCPUs (AMD EPYC).", "PBEsol+U search for the lowest filling of the orbitals (30 atoms, 8 k-points, spin-polarised, light settings): 1.9 min on 4 vCPUs (AMD EPYC).", "PBEsol+U relaxation, 2 runs (30 atoms, spin-polarised): 15 s (36 k-points, 6 steps) and 24 s (150 k-points, 2 steps) on 16 vCPUs (AMD EPYC).", "PBEsol+U single point with band energies, 2 runs (30 atoms, 150 k-points, spin-polarised): 18 s (bands at 21 k-points) and 36 s (bands at 98 k-points) on 16 vCPUs (AMD EPYC).", "PBEsol+U DFPT Γ-point phonons, permittivity and Born charges with their ground state (30 atoms, 60 k-points, 96-point k-mesh for the field's response in a reduced basis, spin-polarised): 55 min on 16 vCPUs (AMD EPYC).", "Together these used 29 vCPU-hours."]}}